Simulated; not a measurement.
{"formula": "KLiSO4", "space_group": "P31c", "property": "Bader charges", "method": {"name": "r²SCAN, with Bader's analysis of the density", "program": "our DFT code", "known_error": "In our tests on over 100 crystals, our DFT code's and VASP's mean charges of an element differed by 0.01 e in the median, and by about 0.3 e at most, in perchlorates, where our DFT code's match a calculation with all the electrons."}, "notes": ["A Bader charge is not an oxidation state: in a salt it's usually smaller, and in an alloy it also counts how the atoms share the space.", "Our own script averages the atoms' charges, and gives any maximum of the density on a bond between two like atoms of a non-metal or metalloid to those atoms.", "The remaining notes are on the crystal's structure and ground state.", "The gap in r²SCAN is typically 20 to 30% too narrow, by our tests."], "structure": {"cell": {"a": 5.11, "c": 8.706}, "sites": [["K", "2a", 0, 0, 0], ["Li", "2b", "1/3", "2/3", 0.1872], ["S", "2b", "1/3", "2/3", 0.7984], ["O", "2b", "1/3", "2/3", 0.9685], ["O", "6c", 0.0575, 0.3945, 0.7432]], "relaxed_in": "r²SCAN", "starting_structure": "a calculated one from the Materials Project"}, "values": {"mean_charges_e": {"K": 0.9, "Li": 0.91, "S": 4.09, "O": -1.47}, "mean_basin_volumes_Å3": {"K": 19.7, "Li": 3.0, "S": 3.5, "O": 17.2}}, "ground_state": {"method": "r²SCAN", "program": "our DFT code", "energy_above_hull_meV_per_atom": 0, "magnetic_order": "none"}, "notes_on_the_results": {"notes": ["The basins leave out 4% of the cell, where the density is under 0.001 electrons per bohr³."]}, "run_times": {"this_property": ["Our DFT code, r²SCAN single point with Bader charges (14 atoms, 320 k-points): 19 s on 4 vCPUs (AMD EPYC)."]}}